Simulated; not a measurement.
{"formula": "Ba4Ta2O9", "space_group": "P6_3/m", "property": "Bader charges", "method": {"name": "r²SCAN, with Bader's analysis of the density", "program": "our DFT code", "known_error": "In our tests on over 100 crystals, our DFT code's and VASP's mean charges of an element differed by 0.01 e in the median, and by about 0.3 e at most, in perchlorates, where our DFT code's match a calculation with all the electrons."}, "notes": ["Sites are numbered by element in the order of the structure's list, and are given only where an element's atoms differ by 0.05 e or more.", "A Bader charge is not an oxidation state: in a salt it's usually smaller, and in an alloy it also counts how the atoms share the space.", "Our own script averages the atoms' charges, and gives any maximum of the density on a bond between two like atoms of a non-metal or metalloid to those atoms.", "The values leave out spin–orbit coupling.", "The remaining notes are on the crystal's structure and ground state.", "In a wide-gap oxide of Ti, V, Nb, Ta, Mo or W, the gap in r²SCAN is typically 0 to 15% below the measured edge of absorption, by our tests."], "structure": {"cell": {"a": 6.095, "c": 16.527}, "sites": [["Ba", "2a", 0, 0, 0.25], ["Ba", "2b", 0, 0, 0], ["Ba", "4f", "1/3", "2/3", 0.1336], ["Ta", "4f", "1/3", "2/3", 0.6596], ["O", "6h", 0.4738, 0.046, 0.25], ["O", "12i", 0.109, 0.3562, 0.6084]], "relaxed_in": "r²SCAN", "starting_structure": "a calculated one from the Materials Project"}, "values": {"mean_charges_e": {"Ba": 1.6, "Ta": 2.91, "O": -1.36}, "charges_of_unlike_sites_e": {"O1": -1.4, "O2": -1.33}, "mean_basin_volumes_Å3": {"Ba": 25.4, "Ta": 9.4, "O": 16.2}}, "ground_state": {"method": "r²SCAN", "program": "our DFT code", "energy_above_hull_meV_per_atom": 0, "magnetic_order": "none"}, "run_times": {"this_property": ["Our DFT code, r²SCAN single point with Bader charges (30 atoms, 108 k-points): 21 s on 16 vCPUs (AMD EPYC)."]}}